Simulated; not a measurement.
{"formula": "W2C", "space_group": "P-31m", "property": "dilute substitutional solute", "of": {"solute": "Co"}, "method": {"name": "r²SCAN supercell, relaxed in a fixed cell and corrected for its strain", "program": "dft", "known_error": "In pure non-magnetic metals, plain r²SCAN missed 22 measured heats of solution by 0.13 eV on average and up to 0.5, 32 changes of volume by 0.6 Å³ and up to 3.8, with transition metals' the worst, and 18 bindings with a vacancy by 0.07 eV and up to 0.2, and all three heats at saturation were 0.3 to 0.7 eV too high; no compound was checked."}, "notes": ["One atom of Co took the place of one of W or C in a supercell of 72 atoms that repeats every 9.5 Å, and the atoms were relaxed in the fixed cell. Each of three unlike sites was calculated.", "An element's sites are numbered in the order in which the structure lists them.", "The values leave out spin–orbit coupling."], "caution": "Some of these results are doubtful; see the notes after them.", "structure": {"cell": {"a": 5.226, "c": 4.744}, "sites": [["W", "6k", 0.3321, 0, 0.2476], ["C", "1a", 0, 0, 0], ["C", "2d", "1/3", "2/3", 0.5]], "relaxed_in": "r²SCAN", "starting_structure": "a calculated one from the Open Quantum Materials Database"}, "values": {"replaces": "W", "heat_of_solution_from_its_element_eV": 0.78, "chemical_potential_of_the_replaced_atom_for_that_heat_from_its_element_eV": 0.0, "heat_of_solution_at_saturation_eV": 0.78, "change_of_volume_Å3_per_solute_atom": -3.0, "solute_moment_μB": 1.4}, "ground_state": {"method": "r²SCAN", "program": "dft", "energy_above_hull_meV_per_atom": 127, "magnetic_order": "none"}, "notes_on_the_results": {"notes": ["Its heat of solution on W is 0.78 eV, counted from ferromagnetic fcc Co (space group Fm-3m, lower in r²SCAN than its usual form). By these energies the host lies above a mixture of other phases, and so can't grow in equilibrium. The conditions that those would set stand in for its growth, with a chemical potential, counted from the element at 0 K, of 0.00 eV for W. The heat would be 3.02 eV on C1 and 3.48 eV on C2. None of the compounds of Co that were calculated would form first in that growth, so the heat at saturation is the same. The higher the heat at saturation, the less dissolves. The host lies 127 meV per atom above its competing phases of other formulas, and is taken as level with them for the chemical potentials, which is a convention: setting them by the host and some of those phases could move a heat by many times that much. r²SCAN puts the magnetic metal Co too low in energy beside many of its compounds, so a heat that is counted from it may be some tenths of an eV too high, above all where the solute loses its moment.", "With the Co on W, relaxing moves the nearest atoms: 3 C by 0.11 Å inwards on average. The Co ends 0.27 Å off the site, and as nearest neighbours has 3 C at 2.06 Å. By the cell's stress and the host's bulk modulus, each atom of Co would shrink the crystal by 3.0 Å³, or 24% of a mean atom's volume. The Co has a moment of 1.44 μB. A real solute's may fluctuate or be screened, which this calculation can't show, and its size and heat depend on it. The cell has a net moment of 1.51 μB, along the solute's.", "On C1 the Co would change the volume by +8.3 Å³, ends 0.98 Å off the site, has next to no moment, and has 3 W at 2.20 Å. On C2 it would change the volume by +9.3 Å³, has next to no moment, and has 6 W at 2.27 Å.", "No site between the atoms was calculated. Each cell was relaxed again after the Co had been pushed 0.3 Å off its place, so that no symmetry could hold it. That lowered the cell's energy by 0.76 eV for the lone Co on C1, and the results above are for that form. A lower form may still have been missed. Zero-point motion and the entropy of vibrations are left out.", "The remaining notes are on the crystal's structure and ground state.", "Another structure of this formula, one from the Materials Project in space group Pbcn, lies 16 meV per atom below the crystal."]}, "run_times": {"this_property": ["Choice of a supercell: 2 s on 16 vCPUs (AMD EPYC).", "r²SCAN single point (9 atoms, 1,536 k-points): 30 s on 4 vCPUs (AMD EPYC).", "r²SCAN single point (9 atoms, 1,536 k-points): 3 s on one H100 GPU.", "r²SCAN single point, 8 runs: from 7 s (9 atoms, 1,536 k-points) to 9.0 min (72 atoms, 192 k-points) on 16 vCPUs (AMD EPYC), summing to 22 min.", "r²SCAN single point (72 atoms, 192 k-points, spin-polarised): 6.6 min on 32 vCPUs (AMD EPYC).", "r²SCAN relaxation in a fixed cell, 17 runs (72 atoms, 3×3×3 k-mesh): from 47 s (5 steps) to 9.0 min (spin-polarised, 10 steps) on 16 vCPUs (AMD EPYC), summing to 59 min.", "Together these used 25 vCPU-hours and 3 s of an H100.", "Its runs, timed or not, include those on the perfect crystal, but not any shared ones behind its elements' energies and its competing phases."]}}